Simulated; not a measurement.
{"formula": "CdFeTi(PO4)3", "space_group": "R3c", "property": "magnetic ground state among collinear orders", "method": {"name": "r²SCAN+U (U = 2.5 eV on Fe and 1.4 eV on Ti)", "program": "dft", "known_error": "On oxides and halides with a U in our tests, it told rightly whether a magnet has a net moment or is an antiferromagnet in 158 of 184, missed measured ordered moments by 0.3 μB on average, and gave an order to 10 of 11 that really have none. Its competing phases and elements may have used any of our builds. Put on one zero, their energies agreed within 0.13 meV per atom in nine of ten, but about one magnetic run in fifty ended in another state."}, "notes": ["The moments are spins alone, and a site's is that within a sphere whose radius is about 0.4 of its atom's shortest bond.", "A label such as O1 counts that element's sites, in the structure's order.", "In our tests on oxides, the gap in r²SCAN with a U missed measured ones by 0.5 eV on average, and was about as often too wide as too narrow."], "caution": "Some of these results are doubtful; see the notes after them.", "structure": {"cell": {"a": 8.582, "c": 21.446}, "sites": [["Cd", "6a", 0, 0, 0.001], ["Fe", "6a", 0, 0, 0.1456], ["Ti", "6a", 0, 0, 0.3524], ["P", "18b", -0.0013, 0.2911, 0.2481], ["O", "18b", 0.0025, 0.1963, 0.1895], ["O", "18b", 0.0262, 0.1863, 0.9174], ["O", "18b", 0.1494, 0.4744, 0.9739], ["O", "18b", 0.1646, 0.4795, 0.248]], "relaxed_in": "r²SCAN+U (U = 2.5 eV on Fe and 1.4 eV on Ti)", "starting_structure": "a calculated one from the Materials Project"}, "values": {"magnetic_order": "antiferromagnetic", "kind_of_order_is_decided_in_this_method": true, "net_moment_μB_per_formula_unit": 0.0, "site_moments_μB": {"Fe": [4.02, -4.02], "O1": [0.08, -0.08], "O4": [0.04, -0.04]}, "list_of_orders": [{"order": "the ground state's order (spins opposed in all of the Fe–Fe pairs at 6.11 Å)", "energy_meV_per_magnetic_atom": -17.9}, {"order": "spins opposed in 2/3 of the Fe–Fe pairs at 6.11 Å", "energy_meV_per_magnetic_atom": -11.9}, {"order": "spins opposed in half of the Fe–Fe pairs at 6.11 Å", "energy_meV_per_magnetic_atom": -9.0}, {"order": "spins opposed in 1/3 of the Fe–Fe pairs at 6.11 Å", "energy_meV_per_magnetic_atom": -6.1}, {"order": "parallel spins", "energy_meV_per_magnetic_atom": 0}]}, "ground_state": {"method": "r²SCAN+U", "program": "dft", "energy_above_hull_meV_per_atom": 0}, "notes_on_the_results": {"notes": ["By their coarse meshes of k-points, the list's energies can be several meV off.", "Spins are opposed in all of the Fe–Fe pairs at 6.11 Å and in none at 8.58 Å. The spins form alternating (001) layers, 3.6 Å apart. With its spins parallel, the net moment is 5.00 μB per formula unit, which counts the spin outside the spheres too.", "This is the lowest state found from six collinear starts. The list's distances and energies, per Fe, are from rougher runs with fewer k-points, on the structure relaxed from parallel spins. With the full k-points, and relaxed only where that promised a gain, this state lies 17.8 meV per Fe below parallel spins. Relaxing this order promised next to no gain, so its structure is the one to which the parallel start relaxed. The list leaves out the state without moments, which lies at +3157."]}}